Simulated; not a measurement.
{"formula": "C12H15Cl2NO4", "space_group": "P-1", "property": "band gap", "method": {"name": "HSE06, without phonons or spin–orbit coupling, but for the values that name the coupling", "program": "dft", "known_error": "In our tests on crystals of molecules or rare-gas atoms, HSE06's gap was 2 to 4.6 eV narrower than our G₀W₀'s and 3.8 narrower than one measured band gap, though 0.3 above one edge of absorption."}, "notes": ["HSE06's band edges were sought on its k-mesh, at points where the ground state's bands lie at or near their edges, and where its own levels pointed to a narrower gap. So a place that symmetry doesn't fix is usually taken from those bands, and is only rough.", "Coordinates of k are in the reciprocal axes of the conventional cell."], "values": {"band_gap_eV": 4.84, "gap_type": "direct", "valence_top_at": "near k = (0.11, 0.5, −0.19)", "conduction_bottom_at": "near k = (0.11, 0.5, −0.19)", "least_direct_gap_eV": 4.84, "band_gap_with_spin_orbit_eV": 4.84}, "structure": {"cell": {"a": 5.202, "b": 11.025, "c": 11.399, "alpha": 87.21, "beta": 85.03, "gamma": 76.63}, "sites": [["C", "2i", 0.0062, 0.0252, 0.2119], ["C", "2i", 0.0514, 0.762, 0.3395], ["C", "2i", 0.0697, 0.6366, 0.3169], ["C", "2i", 0.1206, 0.4217, 0.6296], ["C", "2i", 0.146, 0.175, 0.5802], ["C", "2i", 0.2197, 0.944, 0.2842], ["C", "2i", 0.2796, 0.4176, 0.0599], ["C", "2i", 0.2886, 0.2739, 0.9159], ["C", "2i", 0.3213, 0.3618, 0.5499], ["C", "2i", 0.3246, 0.2396, 0.5258], ["C", "2i", 0.482, 0.3273, 0.1284], ["C", "2i", 0.5134, 0.8252, 0.0225], ["H", "2i", 0.0779, 0.411, 0.0918], ["H", "2i", 0.0854, 0.2668, 0.9457], ["H", "2i", 0.1652, 0.0782, 0.5613], ["H", "2i", 0.1878, 0.9753, 0.3752], ["H", "2i", 0.2265, 0.5894, 0.2551], ["H", "2i", 0.2988, 0.5126, 0.0715], ["H", "2i", 0.311, 0.8252, 0.0572], ["H", "2i", 0.2895, 0.1783, 0.1466], ["H", "2i", 0.3185, 0.2608, 0.8215], ["H", "2i", 0.3169, 0.6635, 0.8989], ["H", "2i", 0.4152, 0.9567, 0.2508], ["H", "2i", 0.3783, 0.8673, 0.8582], ["H", "2i", 0.4457, 0.3415, 0.2228], ["H", "2i", 0.4689, 0.4074, 0.5075], ["H", "2i", 0.4451, 0.0841, 0.9656], ["O", "2i", 0.0189, 0.1383, 0.1971], ["O", "2i", 0.1679, 0.0213, 0.8249], ["O", "2i", 0.2364, 0.8137, 0.2794], ["O", "2i", 0.3221, 0.3952, 0.937], ["N", "2i", 0.4674, 0.1975, 0.106], ["Cl", "2i", 0.1139, 0.5743, 0.664], ["Cl", "2i", 0.4353, 0.8351, 0.5791]], "relaxed_in": "r²SCAN+rVV10", "starting_structure": "a measured one from the Crystallography Open Database"}, "ground_state": {"method": "r²SCAN+rVV10", "program": "dft", "energy_above_hull_meV_per_atom": 254, "band_gap_eV": 3.95, "magnetic_order": "none"}, "notes_on_the_results": {"notes": ["The conduction bands are as low at the zone-boundary point k = (0, 0.5, 0.5), to within 0.01 eV.", "Spin–orbit coupling doesn't change the gap in r²SCAN on this structure, and so is taken not to change HSE06's.", "The remaining notes are on the crystal's structure and ground state.", "Its volume ends 6% smaller than in the measured structure from which it began. The calculation leaves out thermal and zero-point expansion."]}, "run_times": {"this_property": ["HSE06 single point with band energies (68 atoms, 12 k-points, bands at 5 k-points): 85 s on 32 vCPUs (Intel Xeon).", "r²SCAN single point, 2 runs (68 atoms): 15 s (16 k-points) and 43 s (72 k-points) on 16 vCPUs (Intel Xeon).", "r²SCAN single point with band energies, 3 runs (68 atoms, 16 k-points): from 7 s (bands at 15 k-points) to 63 s (bands at 81 k-points) on 16 vCPUs, summing to 1.7 min.", "r²SCAN+SOC single point with band energies (68 atoms, 16 k-points, with a search for the band edges over many further k-points): 34 s on 16 vCPUs (Intel Xeon).", "Together these used 97 vCPU-minutes.", "Of these, the runs added for a study of the band edges with spin–orbit coupling (methods run: r²SCAN, r²SCAN+SOC) used 51 vCPU-minutes.", "A calculation may also rest on runs that weren't added for it."]}}